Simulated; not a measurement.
{"formula": "Zr5Ga2C3", "space_group": "R-3m", "property": "electric field gradients and quadrupole couplings", "method": {"name": "r²SCAN", "program": "dft", "known_error": "In our tests on 74 crystals, 83 quadrupole couplings of various elements lay typically 10% from the measured ones, and within 25% four times in five, though small ones can be far off."}, "notes": ["The gradients are for atoms at rest. Vzz is the tensor's principal value of largest size. A coupling is the size of eQVzz/h, for the isotope's tabulated quadrupole moment Q (Stone, IAEA, INDC(NDS)-0833, 2021). A site's number counts its element's sites in the structure's order."], "values": {"sites": {"Zr1": {"Vzz_1e21_V_per_m2": -0.83, "asymmetry": 0.0, "isotope": "91Zr", "quadrupole_coupling_size_MHz": 3.51, "highest_NQR_line_MHz": 1.05}, "Zr2": {"Vzz_1e21_V_per_m2": 2.89, "asymmetry": 0.0, "isotope": "91Zr", "quadrupole_coupling_size_MHz": 12.3, "highest_NQR_line_MHz": 3.69}, "Zr3": {"Vzz_1e21_V_per_m2": 3.92, "asymmetry": 0.0, "isotope": "91Zr", "quadrupole_coupling_size_MHz": 16.7, "highest_NQR_line_MHz": 5.0}, "Ga": {"Vzz_1e21_V_per_m2": -17.1, "asymmetry": 0.0, "Vzz_axis": "along c", "isotope": "69Ga", "quadrupole_coupling_size_MHz": 70.8, "highest_NQR_line_MHz": 35.4}, "C1": {"Vzz_1e21_V_per_m2": 0.16, "asymmetry": 0.0}, "C2": {"Vzz_1e21_V_per_m2": 0.45, "asymmetry": 0.0}}}, "structure": {"cell": {"a": 3.34, "c": 50.445}, "sites": [["Zr", "3a", 0, 0, 0], ["Zr", "6c", 0, 0, 0.1918], ["Zr", "6c", 0, 0, 0.2819], ["Ga", "6c", 0, 0, 0.0967], ["C", "3b", 0, 0, 0.5], ["C", "6c", 0, 0, 0.3614]], "relaxed_in": "r²SCAN", "starting_structure": "a calculated one, made by putting other elements into a structure from the Materials Project or the Crystallography Open Database and relaxing it with the learned potential PET-OMat"}, "ground_state": {"method": "r²SCAN", "program": "dft", "energy_above_hull_meV_per_atom": 16, "magnetic_order": "none"}, "notes_on_the_results": {"notes": ["By Löwdin's projections, Ga's p orbital along the axis of Vzz holds 1.07 electrons, and the two across it 0.63 each on average. These counts move charge from anions to cations, so they compare only between sites with like neighbours, and to about 0.03 electron. In our tests such counts followed large changes of a gradient, but not always those of about 10%.", "At Zr1, Zr2, Zr3, C1 and C2, a coarser mesh of k-points may change the gradient by up to a quarter, or by 0.04 × 10²¹ V/m² where it is small."]}, "run_times": {"this_property": ["r²SCAN single point with electric field gradients, 2 runs (10 atoms): 6 s (1,323 k-points) and 14 s (2,704 k-points) on 16 vCPUs (AMD EPYC).", "r²SCAN single point (10 atoms, 625 k-points): 23 s on 4 vCPUs (AMD EPYC).", "Together these used 6.9 vCPU-minutes."]}}